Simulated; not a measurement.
{"material": "amorphous SiO₂/largely crystalline HfO₂ with an oxide layer of 75% Sn and 25% Mg", "family": "dipole layers between amorphous silica and largely crystalline hafnia", "design": {"dopant": "Sn", "codopant": "Mg", "share": 25}, "added_cations_1e14_per_cm2": {"Mg": 1.81, "Sn": 5.44}, "method": "Learned potentials made this structure. NEP89 quenched the two films, and PET-MAD relaxed them, and then, with every mass set to 25 u, melted the middle of the stack at 5000 K, held it at 3200 K for 4.5 ps, cooled it to 1400 K in 9 ps and then to 100 K, and relaxed it. r²SCAN at 500 eV (PAW, Γ point, dipole correction) then relaxed it for up to 12 steps, towards 0.12 eV/Å. Atoms tagged 0 stayed where the potentials put them, and those tagged 2 moved as one body. The undoped stacks' and crystalline oxides' values were calculated beforehand in the DFT code, with the same PAW files. A threshold shift is the vacuum step of a blank, which is the same stack with a layer of HfO₂, less this stack's.", "check_against_measurements": "This method missed its check: for six elements, differences between mean shifts were 0.32 V off, where 0.25 was allowed and predicting no change gives 0.44. That supports a large change's direction, and not its size. The other quantities are unchecked. No measured shift was compared for Sn.", "limits": "There is no silicon channel, gate metal or fixed charge, and the layer was put at the interface by hand. The potentials have no explicit long-range electrostatics. PET-MAD's energies favour large dipoles more than r²SCAN's do, so it probably exaggerates differences between layers. The slab's free faces can set its gap. The melt's height is fixed by an assumed volume for each oxide, which the added thickness mostly repeats.", "note": "This is one small glass. Its step scatters from glass to glass by 0.6 to 1.2 V, depending on the layer, so only the mean of many is a prediction. A state's shares are as the DFT code divides it among the atoms, and another division would give other shares.", "zero_of_the_shifts": "The blank only adds HfO₂ to HfO₂, which should shift nothing, yet its vacuum step lies 0.26 ± 0.05 V from that of the stack with no layer, for an unknown cause. So the zero of these shifts is unsure by about that much, and those from the blank were mostly more negative than the measured ones. This layer's mean shift is negative from the blank and positive from the stack with no layer, so the calculation doesn't show which way it moves a threshold.", "threshold_shift_of_all_cells_V": {"mean": -0.098, "standard_error": 0.077, "cells": 116, "mean_from_the_stack_with_no_layer": 0.179}, "r2SCAN": {"vacuum_step_hafnia_less_silica_eV": -1.798, "slab_gap_eV": 2.787, "highest_filled_state_shares": {"O": 0.96, "Si": 0.03, "Hf": 0.0, "Sn": 0.01, "Mg": 0.0}, "lowest_empty_state_shares": {"O": 0.58, "Si": 0.01, "Hf": 0.04, "Sn": 0.36, "Mg": 0.01}, "threshold_shift_V": 0.627, "largest_force_left_eV_per_angstrom": 0.063, "dopants": {"Mg": {"effective_coordination_number": 4.83, "oxygen_bond_angstrom": 2.1, "share_of_its_oxygens_on_Si": 0.0, "share_of_its_oxygens_on_Hf": 0.9}, "Sn": {"effective_coordination_number": 4.79, "oxygen_bond_angstrom": 2.032, "share_of_its_oxygens_on_Si": 0.26, "share_of_its_oxygens_on_Hf": 0.48}}, "Si_O_Si_bridges": 45, "oxygens_on_one_Si": 6, "O_O_bonds": 0}, "structure_from_the_learned_potentials": {"cell_angstrom": [10.5, 10.5, 29.0], "elements": "O O O O O Si Si O O O O O O O Si O O Si O O O Si Si Si Si O O Si O O O Si O Si O O O O O O O Si O O O Si O Si O O Si Si O O Si O Si O O Si Si O O O Si O Si O O Si O Si Hf Hf Hf Hf Hf O O O O Hf O O Hf O Hf Hf Hf O O O O Hf O Hf O O O O O O O O O O O O O O O Hf Hf O Hf O Hf O O O Hf O Hf O O O O Hf O Hf O Hf Hf Hf O O O O O O O O O Hf O O O O Sn O Sn Sn O O O O O Mg O Sn Sn O Mg O O Sn", "tags": "1110111100111110000111101000101100000110110110000100000100101100011000012121212121222121221112221112222122112112122122121111221111112122122122111111111111111111111111", "positions_angstrom": [[2.893, 8.881, 12.734], [2.456, 7.612, 10.467], [2.329, 4.503, 9.98], [6.349, 4.383, 5.777], [7.056, 8.906, 9.381], [3.304, 7.566, 11.862], [3.343, 4.879, 13.449], [4.675, 4.883, 14.323], [3.03, 7.819, 6.13], [0.044, 4.913, 8.508], [10.194, 0.305, 9.95], [8.166, 4.086, 11.807], [8.381, 9.807, 11.625], [5.83, 5.094, 11.481], [2.105, 10.221, 12.2], [4.617, 9.996, 6.298], [5.6, 1.878, 5.784], [1.66, 4.864, 8.564], [2.139, 3.711, 7.532], [0.418, 6.603, 15.705], [7.491, 7.298, 11.409], [6.607, 3.668, 11.579], [2.471, 8.92, 9.484], [7.954, 4.515, 6.042], [6.095, 6.587, 10.917], [3.749, 8.804, 8.478], [10.024, 2.492, 7.463], [2.183, 3.877, 5.911], [6.368, 2.821, 10.192], [4.959, 3.397, 7.857], [0.463, 10.078, 12.338], [9.512, 3.228, 11.496], [3.728, 3.622, 5.481], [8.817, 10.15, 6.178], [9.662, 0.844, 5.446], [1.021, 2.878, 5.316], [1.15, 9.013, 8.476], [6.354, 2.872, 12.979], [6.241, 6.48, 9.294], [2.187, 6.271, 7.969], [0.072, 3.886, 12.504], [2.796, 3.16, 10.778], [5.723, 0.973, 8.256], [9.524, 8.32, 9.844], [2.492, 10.166, 10.565], [6.803, 7.678, 8.328], [1.872, 5.429, 5.502], [10.202, 9.527, 8.96], [5.679, 7.827, 7.159], [2.467, 0.91, 13.27], [5.149, 3.364, 6.229], [10.038, 2.383, 5.835], [9.385, 9.998, 7.679], [8.171, 4.303, 7.657], [5.798, 0.552, 6.674], [3.895, 2.308, 9.945], [9.48, 3.697, 8.405], [8.848, 3.365, 5.295], [9.341, 1.691, 12.034], [4.233, 8.568, 6.964], [8.104, 8.576, 10.615], [9.429, 3.127, 9.888], [7.244, 10.468, 6.294], [8.555, 5.945, 5.525], [9.135, 7.288, 6.244], [1.567, 2.246, 11.226], [5.263, 2.348, 9.068], [8.223, 7.359, 7.603], [0.26, 7.228, 6.422], [1.817, 6.752, 6.457], [8.934, 8.699, 5.443], [9.729, 0.222, 11.501], [0.951, 1.257, 23.268], [5.387, 4.848, 19.668], [3.546, 3.007, 22.184], [2.764, 6.539, 18.157], [8.794, 6.507, 22.16], [3.849, 2.943, 19.952], [2.429, 4.756, 21.888], [1.537, 1.285, 18.002], [7.674, 4.758, 21.876], [2.815, 2.951, 18.143], [4.917, 3.011, 23.657], [7.359, 10.001, 23.694], [6.211, 1.255, 23.28], [9.075, 10.019, 19.863], [3.547, 6.509, 22.181], [7.784, 3.063, 18.199], [8.792, 10.007, 22.159], [2.103, 3.005, 23.705], [6.397, 6.53, 16.186], [6.377, 6.595, 19.736], [4.043, 4.86, 18.167], [6.211, 4.757, 23.277], [10.161, 3.007, 23.635], [0.955, 4.754, 23.27], [0.896, 9.994, 15.828], [1.562, 4.637, 17.478], [6.73, 1.214, 17.936], [4.956, 1.263, 21.698], [4.956, 8.257, 21.697], [7.36, 6.507, 23.691], [2.102, 6.507, 23.697], [3.952, 8.396, 18.096], [7.675, 8.256, 21.873], [10.203, 1.26, 21.679], [6.409, 3.0, 19.757], [9.04, 2.987, 19.936], [10.204, 8.261, 21.68], [6.586, 3.151, 16.012], [9.335, 1.445, 17.816], [6.213, 8.254, 23.275], [10.48, 8.064, 19.607], [7.359, 3.008, 23.693], [0.955, 8.258, 23.268], [6.66, 4.744, 18.003], [3.544, 10.01, 22.18], [4.915, 10.01, 23.652], [6.392, 10.04, 19.879], [2.1, 10.008, 23.701], [2.578, 10.038, 18.435], [1.16, 6.369, 19.52], [5.307, 1.249, 19.635], [3.789, 10.015, 20.087], [10.162, 6.508, 23.635], [4.915, 6.509, 23.657], [1.121, 3.107, 19.668], [5.312, 8.301, 19.656], [2.044, 4.335, 14.328], [5.134, 4.784, 16.262], [1.415, 8.279, 17.903], [10.415, 4.735, 19.481], [8.792, 3.008, 22.16], [0.066, 1.348, 19.527], [2.428, 1.259, 21.885], [10.204, 4.755, 21.682], [9.176, 6.426, 20.078], [2.43, 8.261, 21.887], [4.954, 4.762, 21.698], [1.073, 9.994, 19.771], [10.159, 10.013, 23.634], [7.675, 1.256, 21.882], [6.586, 8.472, 17.925], [7.861, 10.01, 18.242], [4.037, 1.044, 18.071], [8.497, 1.372, 14.736], [3.369, 3.698, 12.262], [8.994, 4.552, 14.916], [5.206, 8.126, 16.304], [3.81, 6.591, 19.993], [7.754, 3.134, 14.38], [9.996, 0.916, 15.9], [8.843, 9.736, 16.399], [9.24, 7.876, 18.017], [3.983, 3.024, 16.488], [9.383, 4.436, 17.733], [2.971, 6.275, 12.752], [7.575, 6.594, 18.012], [5.093, 9.961, 15.81], [1.447, 2.639, 13.299], [0.245, 4.609, 15.864], [4.879, 7.519, 11.448], [5.213, 1.366, 16.369], [0.585, 2.532, 15.276], [3.776, 6.605, 16.336], [10.41, 8.341, 16.378]]}, "structure_after_r2SCAN": {"cell_angstrom": [10.5, 10.5, 29.0], "elements": "O O O O O Si Si O O O O O O O Si O O Si O O O Si Si Si Si O O Si O O O Si O Si O O O O O O O Si O O O Si O Si O O Si Si O O Si O Si O O Si Si O O O Si O Si O O Si O Si Hf Hf Hf Hf Hf O O O O Hf O O Hf O Hf Hf Hf O O O O Hf O Hf O O O O O O O O O O O O O O O Hf Hf O Hf O Hf O O O Hf O Hf O O O O Hf O Hf O Hf Hf Hf O O O O O O O O O Hf O O O O Sn O Sn Sn O O O O O Mg O Sn Sn O Mg O O Sn", "tags": "1110111100111110000111101000101100000110110110000100000100101100011000012121212121222121221112221112222122112112122122121111221111112122122122111111111111111111111111", "positions_angstrom": [[2.807, 8.681, 12.731], [2.434, 7.506, 10.409], [2.314, 4.444, 9.964], [6.349, 4.383, 5.777], [7.04, 8.906, 9.381], [3.247, 7.402, 11.822], [3.256, 4.668, 13.329], [4.65, 4.595, 14.09], [3.03, 7.819, 6.13], [0.044, 4.913, 8.508], [10.186, 0.3, 9.948], [8.099, 3.893, 11.906], [8.356, 9.812, 11.614], [5.863, 5.031, 11.444], [2.092, 10.05, 12.197], [4.617, 9.996, 6.298], [5.6, 1.878, 5.784], [1.66, 4.864, 8.564], [2.139, 3.711, 7.532], [0.214, 6.194, 15.365], [7.463, 7.294, 11.408], [6.54, 3.563, 11.522], [2.466, 8.848, 9.47], [7.954, 4.515, 6.042], [6.088, 6.538, 10.909], [3.749, 8.804, 8.478], [10.024, 2.492, 7.463], [2.183, 3.877, 5.911], [6.361, 2.802, 10.103], [4.959, 3.397, 7.857], [0.437, 9.964, 12.32], [9.505, 3.204, 11.477], [3.728, 3.622, 5.481], [8.817, 10.15, 6.178], [9.662, 0.844, 5.446], [1.021, 2.878, 5.316], [1.15, 9.013, 8.476], [6.182, 2.616, 12.788], [6.244, 6.473, 9.287], [2.187, 6.271, 7.969], [0.14, 3.884, 12.362], [2.743, 3.043, 10.673], [5.723, 0.973, 8.256], [9.514, 8.325, 9.853], [2.498, 10.048, 10.587], [6.803, 7.678, 8.328], [1.872, 5.429, 5.502], [10.202, 9.527, 8.96], [5.679, 7.827, 7.159], [2.476, 0.777, 13.192], [5.149, 3.364, 6.229], [10.038, 2.383, 5.835], [9.385, 9.998, 7.679], [8.171, 4.303, 7.657], [5.798, 0.552, 6.674], [3.856, 2.209, 9.857], [9.48, 3.697, 8.405], [8.848, 3.365, 5.295], [9.452, 1.66, 12.066], [4.233, 8.568, 6.964], [8.082, 8.569, 10.611], [9.347, 3.13, 9.884], [7.244, 10.468, 6.294], [8.555, 5.945, 5.525], [9.135, 7.288, 6.244], [1.515, 2.11, 11.088], [5.237, 2.324, 9.031], [8.223, 7.359, 7.603], [0.26, 7.228, 6.422], [1.817, 6.752, 6.457], [8.934, 8.699, 5.443], [9.735, 0.172, 11.492], [0.793, 0.785, 22.913], [5.263, 4.399, 19.339], [3.387, 2.535, 21.828], [2.603, 6.064, 17.83], [8.636, 6.035, 21.805], [3.689, 2.454, 19.597], [2.271, 4.284, 21.532], [1.373, 0.839, 17.656], [7.516, 4.286, 21.52], [2.666, 2.488, 17.797], [4.758, 2.539, 23.301], [7.2, 9.529, 23.338], [6.052, 0.783, 22.924], [8.918, 9.545, 19.514], [3.388, 6.037, 21.825], [7.621, 2.584, 17.857], [8.634, 9.535, 21.804], [1.945, 2.532, 23.349], [6.242, 6.089, 15.915], [6.216, 6.166, 19.393], [3.916, 4.4, 17.849], [6.053, 4.285, 22.921], [10.002, 2.534, 23.28], [0.797, 4.282, 22.915], [0.778, 9.573, 15.513], [1.418, 4.229, 17.203], [6.566, 0.74, 17.589], [4.798, 0.791, 21.342], [4.798, 7.785, 21.341], [7.201, 6.035, 23.336], [1.943, 6.035, 23.342], [3.788, 7.946, 17.738], [7.517, 7.784, 21.517], [10.045, 0.788, 21.323], [6.245, 2.528, 19.404], [8.886, 2.522, 19.599], [10.045, 7.789, 21.325], [6.47, 2.696, 15.768], [9.182, 0.982, 17.483], [6.054, 7.782, 22.92], [10.308, 7.612, 19.257], [7.201, 2.536, 23.338], [0.797, 7.786, 22.912], [6.564, 4.309, 17.706], [3.386, 9.538, 21.824], [4.757, 9.538, 23.296], [6.242, 9.581, 19.541], [1.942, 9.535, 23.345], [2.407, 9.578, 18.068], [0.998, 5.93, 19.201], [5.143, 0.776, 19.276], [3.626, 9.554, 19.727], [10.004, 6.036, 23.279], [4.757, 6.036, 23.301], [0.974, 2.646, 19.336], [5.143, 7.862, 19.304], [2.002, 4.07, 14.232], [5.031, 4.328, 16.0], [1.245, 7.817, 17.552], [10.281, 4.278, 19.159], [8.634, 2.536, 21.805], [-0.084, 0.898, 19.188], [2.269, 0.787, 21.53], [10.045, 4.283, 21.327], [9.009, 5.957, 19.714], [2.272, 7.788, 21.531], [4.795, 4.29, 21.342], [0.918, 9.536, 19.413], [10.001, 9.541, 23.278], [7.516, 0.784, 21.526], [6.408, 8.052, 17.566], [7.709, 9.549, 17.89], [3.875, 0.568, 17.702], [8.348, 0.946, 14.465], [3.329, 3.519, 12.141], [8.835, 4.148, 14.665], [5.024, 7.661, 15.96], [3.655, 6.139, 19.647], [7.632, 2.72, 14.135], [9.881, 0.493, 15.58], [8.714, 9.301, 16.044], [9.071, 7.452, 17.671], [3.838, 2.576, 16.149], [9.279, 3.943, 17.401], [2.894, 6.087, 12.67], [7.416, 6.177, 17.678], [4.911, 9.478, 15.407], [1.38, 2.452, 13.133], [0.055, 4.227, 15.63], [4.835, 7.406, 11.46], [5.025, 0.877, 16.002], [0.424, 2.182, 15.01], [3.595, 6.142, 16.016], [10.256, 7.929, 16.042]]}, "run_times": ["melt and quench of 2 cells with the learned potential PET-MAD, 64 runs (166 atoms): 2,126 to 6,181 s each on 4 vCPUs (AMD EPYC, Intel Xeon).", "r²SCAN relaxation, 127 runs (166 atoms): 137 to 1,280 s each on 16 vCPUs (AMD EPYC, Intel Xeon).", "HSE06 single point, 4 runs (166 atoms): 487 to 764 s each on 16 vCPUs (AMD EPYC, Intel Xeon)."]}